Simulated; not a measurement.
{"formula": "BP", "space_group": "F-43m", "property": "relaxed structure and ground state", "method": {"name": "BEEF-vdW", "program": "VASP 6.6.1", "in_general": "The crystal is relaxed with density functional theory in VASP, a plane-wave PAW code, using BEEF-vdW, a nonlocal van der Waals functional that was trained on molecules, solids and surfaces, with spin. DFT starts from a learned potential's guess (PET-MAD or PET-OMat) where that lies near the starting structure, and from the starting structure too where the guess goes far. A few collinear magnetic orders are tried wherever a moment survives, and the relaxation keeps the starting symmetry unless such an order lowers it. All this is at 0 K, for perfectly ordered crystals, without zero-point energy, spin–orbit coupling or a Hubbard U. VASP gives the energies, forces and stresses, and our own optimiser moves the atoms and the cell, with the stress corrected for the finite cutoff."}, "values": {"volume_Å3_per_atom": 11.76, "density_g_per_cm3": 2.95, "formation_energy_eV_per_atom": -0.436, "band_gap_eV": 1.43, "least_direct_gap_eV": 3.46, "magnetic_order": "none"}, "structure": {"cell": {"a": 4.548}, "sites": [["B", "4a", 0, 0, 0], ["P", "4c", 0.25, 0.25, 0.25]], "relaxed_in": "BEEF-vdW", "starting_structure": "a measured one from the Crystallography Open Database", "before_relaxation": {"space_group": "F-43m", "cell": {"a": 4.55}, "sites": [["B", "4a", 0, 0, 0], ["P", "4c", 0.25, 0.25, 0.25]]}}, "measured": ["Measured at an unlisted temperature: a = 4.538 Å (Wyckoff, Crystal Structures, volume 1, 1963; COD 9008835). The relaxed volume is 0.7% larger.", "The calculation began from the structure of COD 1541726 (Nature (London) 179, 1075, 1957)."], "notes_on_the_results": {"notes": ["Relaxed BP: space group F-43m, 2 atoms in the primitive cell, 11.76 Å³ per atom, 2.95 g/cm³", "Neighbours: B has 4 P at 1.97 Å. P has 4 B at 1.97 Å.", "Formation energy: −0.436 eV per atom, from α-rhombohedral B (space group R-3m) and black P (space group Cmce; measured enthalpies start from red P or else from white P, which lies higher).", "Magnetism: no moments survive from a start with parallel spins.", "Band gap (BEEF-vdW): 1.43 eV, indirect, from Γ to a point near k = (0.82, 0, 0). The least direct gap is 3.46 eV, at Γ. Here k is in the reciprocal axes of the conventional cell."]}, "run_times": {"this_calculation": ["VASP, BEEF-vdW single point, 2 runs (2 atoms): 5 s (9×9×9 k-mesh) and 9 s (6×6×6 k-mesh, spin-polarised, light settings) on 16 vCPUs.", "The learned potential PET-OMat, finite-difference Hessian to precondition DFT's relaxation (2 atoms): 8 s on 4 vCPUs (AMD EPYC).", "VASP, BEEF-vdW relaxation (2 atoms, 6×6×6 k-mesh, 3 steps): 11 s on 16 vCPUs (AMD EPYC).", "VASP, BEEF-vdW single point with band energies (2 atoms, 7×7×7 k-mesh, bands at 116 k-points): 15 s on 16 vCPUs (AMD EPYC).", "Together these used 11 vCPU-minutes."]}}